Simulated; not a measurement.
{"step": "CH3C(CH3)CH3* → CH3CCH3* + CH3*", "face": "TiN(100)", "about": "Part of a network of reactions for the thermal atomic layer deposition of TiN on itself. The slab was cut from the crystal at rev-vdW-DF2's lattice (a = 4.230 Å), and is 6.4 Å thick, with its lowest 50% of atoms held and N and Ti outermost. In rev-vdW-DF2 it had the lowest surface energy of 6 endings with the film's own formula, of 6 low-index faces that aren't polar, each in its smallest cell. In rev-vdW-DF2's tests of this slab with Cl, CO and an adatom, a finer k-mesh than the energies' moved an energy of adsorption by up to 0.03 eV (1.4%), a wider cell (where the site was the same) by 0.010 eV (0.5%), and more held layers by 0.12 eV (6.2%), where the percentages are of those energies' mean size. Its low work function can bring the program's warning of density in the vacuum, but 7.5 Å more vacuum moved the energies of NH₃, NH₂ and Br by under 0.001 eV (0.1% of their binding). Vibrations are taken on a rigid slab, so by the reduced mass the stretch of a bond to one of its N, other than H's, can be a quarter or more too low.", "method": "Plane-wave PAW DFT in our DFT code. rev-vdW-DF2 made the structures and vibrations, from starts that learned potentials proposed, and r²SCAN+rVV10, optB88-vdW and RPBE are single points on those structures. optB88-vdW is close kin to rev-vdW-DF2, so their agreement shows little, and RPBE has no dispersion, so it binds large fragments too weakly. A star marks what is adsorbed. Each fragment is alone in its cell on a clean face, where a film that grows is crowded and rough. Energies are electronic, with no zero-point energy unless they say so. The slab is Ti48N48, with its lowest 48 atoms held, in a cell of 1.07 nm² by 22.5 Å, with a dipole correction. Its k-mesh is 2×2 shifted for structures and 3×3 for energies, which are extrapolated from a Gaussian smearing of 0.2 eV. Each energy had a search for lower electronic states. rev-vdW-DF2's also tested for a magnet, and the other methods have spin only where it found one. Wavenumbers are with the slab held still, so by the reduced mass the stretch of a bond to one of its atoms is too low, by up to about half where that atom is much the lighter. Reactants and products are each at their lowest found, and apart, from runs that aren't among those timed here. Atoms count as bonded within 1.22 times the sum of their covalent radii plus 0.1 Å, and hollows of different stacking aren't told apart.", "search": "The learned potential PET-MAD began 18 scans and 40 guesses with the bonds half made, and refined the lowest, which it also tried at 24 other places. Another learned potential climbed from 32 copies of the lowest tops. DFT tried 2 of the lowest paths, and a lower one may exist. Moves between sites and conformers are taken to be faster than the step. One calculator jumped between all these structures, which is the likely cause of any warning on its trajectory's energy.", "known_errors": ["Against 15 barriers of small molecules on Ru, Rh, Ir and NiAl, derived from measurements (three are those of functionals that match molecular beams, one of them RPBE), the mean absolute error was 0.41 eV (46% of the mean size) in rev-vdW-DF2, 0.50 (55%) in r²SCAN+rVV10, 0.35 (39%) in optB88-vdW and 0.16 (18%) in RPBE. On average rev-vdW-DF2 put the 7 from the gas 0.56 eV (77%) too low, the 5 splittings on the surface 0.29 eV (31%) too low and the 3 recombinations 0.28 eV (22%) too high. In rev-vdW-DF2, 29 differences between them of over 0.2 eV (0.87 on average) were 58% off, and 86% had the right sign. So rev-vdW-DF2 missed our pass mark (0.2 eV and 25%, with differences under 50% off and 85% right in sign). RPBE met it. Trends between faces are barely tested. No measured case had a halogen, a precursor or a large ligand, or was on Mo or a silicide.", "A random 162 steps were searched again on PET-MAD alone, about three times as hard and from another seed. In rev-vdW-DF2 its top was over 0.1 eV lower (about 14% of a typical barrier) in 24, and that much higher in 11. Only 10 of the lower ones were converged saddles that lead to the products, and those were at most 0.5 eV lower.", "As a test of the program alone, VASP made r²SCAN+rVV10 single points on the same structures for 1099 steps of smaller fragments without spin. Its barriers differed from our DFT code's by a mean 0.004 eV (0.6% of their mean size), and by at most 0.03."], "outcome": "The top is a saddle that was converged on DFT's forces, with a negative curvature along its mode. DFT relaxations from its two sides gave the structures before and after it. Those could stop at 0.05 eV/Å, so either may be a shelf and no true minimum.", "top_above_the_reactants_eV": {"rev-vdW-DF2": 2.08, "r²SCAN+rVV10": 2.15, "optB88-vdW": 2.04, "RPBE": 2.15, "range": "0.11 eV, 5% of their mean size (0.11 eV without RPBE)"}, "reaction_energy_eV": {"rev-vdW-DF2": 1.27, "r²SCAN+rVV10": 1.26, "optB88-vdW": 1.31, "RPBE": 1.42, "range": "0.16 eV, 12% of their mean size (0.05 eV without RPBE)", "signs": "agree"}, "rates": {"about": "By transition-state theory, at kT/h over the highest in free energy of the top and the two sides, with no tunnelling, diffusion or count of equivalent paths. Where two fragments meet, a constant is per site, and is to be multiplied by both coverages. The adsorbate's atoms vibrate harmonically on a rigid slab, with imaginary modes and those under 50 cm⁻¹ raised to that, which understates the entropy of what is loosely bound.", "°C": [200, 300, 400], "forward": {"rev-vdW-DF2_zero_point_change_to_the_top_eV": -0.13, "rev-vdW-DF2_prefactor_over_the_top_at_300_°C_per_s": "1.2e+13", "log10_rate_constant_per_s": {"rev-vdW-DF2": [-7.8, -4.1, -1.4], "r²SCAN+rVV10": [-8.6, -4.7, -2.0], "optB88-vdW": [-7.4, -3.8, -1.2], "RPBE": [-8.6, -4.7, -2.0], "range": [1.2, 0.9, 0.8], "range_without_RPBE": [1.2, 0.9, 0.8]}}, "backward": {"rev-vdW-DF2_zero_point_change_to_the_top_eV": -0.04, "rev-vdW-DF2_prefactor_over_the_top_at_300_°C_per_s": "6.9e+12", "log10_rate_constant_per_s": {"rev-vdW-DF2": [4.6, 6.1, 7.2], "r²SCAN+rVV10": [3.7, 5.3, 6.5], "optB88-vdW": [5.4, 6.8, 7.7], "RPBE": [5.5, 6.8, 7.7], "range": [1.8, 1.5, 1.2], "range_without_RPBE": [1.7, 1.5, 1.2]}}}, "in_rev-vdW-DF2": {"apart": {"CH3C(CH3)CH3*": "C to 1 Ti", "CH3*": "C to 1 Ti", "CH3CCH3*": "C to 1 N and 1 Ti"}, "along_the_path": {"before": {"eV_against_the_top_on_the_structures_mesh": -2.09, "parting_C5–C6_Å": 1.53, "bonded": "C to 1 Ti"}, "top": {"eV_against_the_top_on_the_structures_mesh": 0.0, "parting_C5–C6_Å": 2.43, "bonded": "C to 1 Ti (×2)"}, "after": {"eV_against_the_top_on_the_structures_mesh": -0.46, "parting_C5–C6_Å": 3.29, "bonded": "C to 1 Ti (×2)"}}, "at_the_top": {"bonds_to_the_slab_Å": {"C5–Ti(s)": [2.17], "C6–Ti(s)": [2.35]}, "own_bonds_Å": {"C1–C5": 1.5, "C5–C10": 1.49}, "bader_charge_e": -0.69, "bader_charges_e": {"C1": 0.01, "C5": -0.27, "C6": -0.35, "C10": 0.02}, "work_function_eV": {"clean": 3.17, "with_it": 3.38}, "d_band_centre_of_the_bonded_atoms_when_clean_eV": 0.79, "largest_move_of_a_slab_atom_Å": 0.22, "wavenumbers_cm-1": "425i 77 94 113 145 209 227 254 281 292 301 367 456 568 601 844 858 959 985 1068 1126 1139 1310 1319 1361 1383 1393 1411 1421 1438 2863 2865 2869 2915 2918 2931 2935 3003 3077", "structure_Å": "C1 0.00 0.00 2.91; H2 -0.76 -0.80 2.98; H3 0.25 0.31 3.94; H4 -0.48 0.85 2.40; C5 1.15 -0.55 2.13; C6 2.59 1.40 2.40; H7 2.93 2.42 2.13; H8 3.45 0.83 2.77; H9 1.86 1.54 3.21; C10 2.09 -1.37 2.95; H11 2.31 -0.94 3.95; H12 1.60 -2.35 3.13; H13 3.04 -1.58 2.44; Ti(s) 0.88 -0.99 0.02; Ti(s) 2.48 1.42 0.06"}}, "run_times": ["a search for a fragment's poses with the learned potential PET-MAD (109 atoms): 309 s on 16 vCPUs (AMD EPYC).", "a search for a step's saddles with the learned potential PET-MAD (109 atoms): 831 s on 16 vCPUs (Intel Xeon).", "rev-vdW-DF2 search for a saddle and its ends in our DFT code, with the learned potential PET-MAD choosing the steps (109 atoms): 790 s on 16 vCPUs (Intel Xeon).", "rev-vdW-DF2 relaxation of a slab in our DFT code (96 atoms): 72 s on 16 vCPUs (Intel Xeon).", "rev-vdW-DF2 single point on a slab in our DFT code, with a search for lower electronic states, 3 runs (96 to 109 atoms): 50 to 1,522 s each on 16 vCPUs (AMD EPYC, Intel Xeon).", "r²SCAN+rVV10 single point on a slab in our DFT code, with a search for lower electronic states, 2 runs (96 to 109 atoms): 131 to 152 s each on 16 vCPUs (AMD EPYC).", "optB88-vdW single point on a slab in our DFT code, with a search for lower electronic states, 2 runs (96 to 109 atoms): 61 to 105 s each on 16 vCPUs (AMD EPYC, Intel Xeon).", "RPBE single point on a slab in our DFT code, with a search for lower electronic states, 2 runs (96 to 109 atoms): 47 to 95 s each on 16 vCPUs (AMD EPYC, Intel Xeon).", "searches for saddles and their ends with a learned potential, and not DFT (109 atoms): 20 s on one shared H100.", "rev-vdW-DF2 force constants of an adsorbate by finite differences in our DFT code, 3 runs (109 atoms): 454 to 1,022 s each on 16 vCPUs (AMD EPYC, Intel Xeon)."]}